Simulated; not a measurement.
{"reaction": "W(NEtMe)6 → W(NHMe)(NEtMe)5 + C2H4", "what": "Loss of an alkene from NEtMe in hexakis(ethylmethylamido)tungsten, in the gas", "ligands": {"NEtMe": "ethylmethylamido", "NHMe": "methylamido"}, "about": "Each species is calculated as one uncharged molecule in vacuum, in its lowest form found, whatever its form in a real solid, liquid or vapour. Molecules are chosen to fill series, and some have never been made.", "series": ["Loss of an alkene from X in WX6, in the gas"], "method": {"program": "The DFT code, in Gaussian basis sets, with all electrons and scalar relativity (X2C).", "structures": "Shapes, conformers and spins were searched with the learned potential OrbMol-v2. The lowest few of each spin were then relaxed in PBE0-D3(BJ), which also gave the harmonic vibrations. That used x2c-TZVPPall on C and H, and the energies' basis on other atoms.", "energies": "Single points on those structures, each with a search for lower electronic states, in x2c-TZVPPall (quadruple zeta from K on) with added diffuse functions, and with no counterpoise correction. Open shells are unrestricted, and so is a singlet where that lowers it. Each species has the spin that is lowest in ωB97M-V, which is the main method. ωB97M(2) is a double hybrid.", "thermal_terms": "An ideal gas at 1 bar, of rigid rotors with PBE0-D3(BJ)'s unscaled harmonic vibrations. The entropy of modes under about 100 cm⁻¹ is damped by Grimme's formula. Only one conformer counts, so entropies and free energies of floppy molecules are rough. All the methods share these terms, and the spin–orbit shift.", "charges_and_bond_orders": "Intrinsic charges and spin populations come from the DFT code's own form of intrinsic atomic orbitals, and bond orders are Wiberg–Mayer indices in similar orbitals.", "spin_orbit_coupling": "Its shift is that of self-consistent two-component PBE0, in a triple-zeta basis with spin–orbit core potentials on heavy atoms. A light degenerate radical has its first-order lowering instead, and a free F, Cl or Br atom has its hydride's shift plus that lowering (an atom's from the DFT code's built-in PBE atom)."}, "check_against_measurements": "This kind of step is unchecked, as the check had no such case. On 16 measured enthalpies of reductive elimination (of H2, CH4, SiH4 or a halogen, mostly from groups 13 and 14), ωB97M-V is off by a mean of 11 kJ/mol (3.7%), and passes the marks that were set beforehand.", "check_of_the_search": "Of 139 random reactions that were searched again, with 2.5 times the effort and other random starts, 0 of 263 species and 2 of 32 saddles came out over 4 kJ/mol lower. The largest fall in a barrier was 41 kJ/mol (13%). The reaction enthalpies moved by a mean of 0.1 kJ/mol (0.04%). That leaves out 1 whose repeat hadn't ended.", "products_less_reactants": {"enthalpy_at_298_K_kJ_per_mol": {"ωB97M-V": 64.7, "PBE0-D3(BJ)": 75.8, "r²SCAN-D4": 68.0, "ωB97M(2)": 72.6}, "agreement": "The 4 values agree on its sign. They span 11 kJ/mol, or 17% of ωB97M-V's.", "its_parts_kJ_per_mol": {"ωB97M-V electronic energy": 77.0, "spin–orbit shift": 0.0, "PBE0-D3(BJ) zero-point energy": -17.2, "heating to 298 K": 4.8}, "PBE0-D3(BJ)_entropy_at_298_K_J_per_mol_K": 185, "ωB97M-V_Gibbs_energy_at_1_bar_kJ_per_mol": {"298 K": 10, "500 K": -27, "700 K": -64}, "D3(BJ)_dispersion's_part_of_PBE0's_value_kJ_per_mol": 25.2}, "barrier": {"path": "One step, in the reactant's spin, in which a hydrogen moves from the alkyl group's second carbon to the ligand's donor atom, whose bond to that group breaks. No other mechanism was searched, and one may be faster.", "search": "It's the lowest found in 48 tries with the learned potential OrbMol-v2, refined in PBE0-D3(BJ). Only the potential's own saddle, which lies close by, was followed downhill to both sides.", "check_against_measurements": "This kind of step is unchecked, as the check had no such case. A check on 9 measured activation energies (of β-hydride elimination from alkyls of B, Al and Ga, and of the decay of SiH4, Si2H6 and GeH4) missed its marks, as only 5 gave a saddle in PBE0. With ωB97M-V added for such saddles, 9 of the same cases give one, and ωB97M-V is off by a mean of 10 kJ/mol (6.3%), and most on Si2H6, whose saddle lies under its products. Its changes between like molecules are 83% off, and too few are clear for a verdict.", "from_the_separate_reactants_to_the_saddle_without_tunnelling": {"enthalpy_at_298_K_kJ_per_mol": {"ωB97M-V": 270.8, "PBE0-D3(BJ)": 269.5, "r²SCAN-D4": 261.8, "ωB97M(2)": 277.5}, "agreement": "The 4 values agree on its sign. They span 16 kJ/mol, or 6% of ωB97M-V's.", "its_parts_kJ_per_mol": {"ωB97M-V electronic energy": 285.6, "spin–orbit shift": -0.3, "PBE0-D3(BJ) zero-point energy": -12.5, "heating to 298 K": -2.1}, "PBE0-D3(BJ)_entropy_at_298_K_J_per_mol_K": -18, "ωB97M-V_Gibbs_energy_at_1_bar_kJ_per_mol": {"298 K": 276, "500 K": 278, "700 K": 279}, "D3(BJ)_dispersion's_part_of_PBE0's_value_kJ_per_mol": -4.1}, "saddle_in_PBE0-D3(BJ)": {"imaginary_wavenumber_cm⁻¹": 1127, "breaking": [{"bond": "C–H", "length_Å": 1.628, "order": 0.31}, {"bond": "N–C", "length_Å": 1.532, "order": 0.9}], "forming": [{"bond": "N–H", "length_Å": 1.162, "order": 0.55}], "moving_hydrogen's_intrinsic_charge_e": 0.26, "centre's_intrinsic_charge_e": 1.61, "atoms_Å": "W 0.000 0.000 0.000; C 3.816 0.084 -1.842; C 2.906 -0.676 -0.882; N 1.493 -0.686 -1.226; C 1.340 -1.310 -2.521; H 3.448 1.094 -2.022; H 3.921 -0.415 -2.805; H 4.815 0.162 -1.406; H 3.013 -0.261 0.115; H 3.276 -1.713 -0.827; H 0.296 -1.380 -2.804; H 1.854 -0.749 -3.308; H 1.770 -2.324 -2.527; C 0.552 -2.047 3.725; C -0.343 -1.725 2.535; N 0.337 -1.529 1.257; C 1.204 -2.661 1.003; H -0.063 -2.080 4.627; H 1.322 -1.290 3.872; H 1.043 -3.015 3.631; H -1.064 -2.549 2.429; H -0.918 -0.831 2.755; H 1.550 -2.657 -0.025; H 2.085 -2.666 1.654; H 0.665 -3.600 1.188; C 2.964 0.451 2.611; C 1.639 1.132 2.303; N 1.319 1.217 0.884; C 2.104 2.255 0.261; H 3.804 0.953 2.130; H 3.147 0.468 3.688; H 2.953 -0.589 2.286; H 1.662 2.149 2.719; H 0.839 0.608 2.822; H 3.177 2.074 0.398; H 1.909 2.304 -0.804; H 1.885 3.238 0.697; C -3.990 0.975 0.920; C -2.813 0.070 1.257; N -1.496 0.694 1.148; C -1.458 1.843 2.029; H -3.808 1.510 -0.015; H -4.890 0.366 0.816; H -4.185 1.714 1.698; H -2.826 -0.803 0.613; H -2.938 -0.299 2.286; H -2.145 2.623 1.691; H -0.465 2.275 2.070; H -1.761 1.559 3.048; C -2.067 3.304 -1.176; C -0.604 3.112 -0.875; N -0.408 1.668 -1.349; C 0.078 1.670 -2.720; H -2.669 3.627 -0.326; H -2.271 3.934 -2.042; H -1.560 1.781 -1.445; H 0.101 3.750 -1.416; H -0.361 3.171 0.181; H -0.468 2.419 -3.304; H 1.146 1.899 -2.768; H -0.076 0.699 -3.184; C -2.229 -3.198 -0.397; C -1.240 -2.447 -1.274; N -1.319 -0.995 -1.138; C -2.401 -0.499 -1.961; H -2.028 -3.014 0.657; H -2.144 -4.272 -0.580; H -3.261 -2.908 -0.602; H -1.421 -2.715 -2.324; H -0.234 -2.788 -1.041; H -2.699 0.514 -1.697; H -2.128 -0.507 -3.025; H -3.283 -1.140 -1.856"}}, "rates": {"method": "Transition-state theory for this one path, with no tunnelling or recrossing. It's capped where the step or its reverse would outrun the collisions of hard spheres 5 Å across. It's the forward rate alone, in the high-pressure limit, so a small molecule at a reactor's pressure can be far slower, and a surface far faster. The rates aren't checked against measurements, and an error of 10 kJ/mol changes one 8-fold at 300 °C. The methods share their entropies, whose error can be tenfold too, and isn't in the spread.", "200 °C": {"log10_of_the_rate_per_s": {"ωB97M-V": -17.7, "PBE0-D3(BJ)": -17.5, "r²SCAN-D4": -16.7, "ωB97M(2)": -18.4}, "spread_across_methods_in_powers_of_ten": 1.7, "in_ωB97M-V": {"set_by": "the saddle", "ΔH_kJ_per_mol": 271, "log10_of_the_prefactor_of_exp(−ΔH/RT)_per_s": 12.2}}, "300 °C": {"log10_of_the_rate_per_s": {"ωB97M-V": -12.3, "PBE0-D3(BJ)": -12.2, "r²SCAN-D4": -11.5, "ωB97M(2)": -12.9}, "spread_across_methods_in_powers_of_ten": 1.4, "in_ωB97M-V": {"set_by": "the saddle", "ΔH_kJ_per_mol": 271, "log10_of_the_prefactor_of_exp(−ΔH/RT)_per_s": 12.4}}, "400 °C": {"log10_of_the_rate_per_s": {"ωB97M-V": -8.5, "PBE0-D3(BJ)": -8.4, "r²SCAN-D4": -7.8, "ωB97M(2)": -9.0}, "spread_across_methods_in_powers_of_ten": 1.2, "in_ωB97M-V": {"set_by": "the saddle", "ΔH_kJ_per_mol": 271, "log10_of_the_prefactor_of_exp(−ΔH/RT)_per_s": 12.5}}}, "species": [{"species": "W(NEtMe)6", "name": "hexakis(ethylmethylamido)tungsten", "formula": "C18H48N6W", "spin": "singlet", "starts_relaxed": {"by the learned potential": 64, "by DFT, until clearly higher": 2}, "in_PBE0-D3(BJ)": {"bonds_to_the_centre": [{"ligand": "NEtMe", "count": 6, "distances_Å": {"W–N": 2.03}, "bond_order": 0.86, "relaxed_force_constant_N_per_m": 271, "ligand's_intrinsic_charge_e": -0.27}], "angles_degrees": {"N–W–N": [88, 89, 90, 91, 92, 177, 178, 179]}, "centre's_charge_e": {"intrinsic": 1.62, "Bader": 2.74}, "dipole_moment_D": 0.16, "highest_filled_level_eV": -5.52, "orbital_gap_eV": 4.37, "zero_point_energy_kJ_per_mol": 1756.0, "entropy_at_298_K_J_per_mol_K": 853, "strongest_harmonic_infrared_bands_[cm⁻¹,km/mol]": [[896, 326], [1023, 640], [2965, 250], [2978, 848], [3053, 257]], "atoms_Å": "W 0.000 0.000 0.000; C 1.818 -2.919 -2.232; C 1.319 -1.491 -2.407; N 1.477 -0.636 -1.238; C 2.854 -0.190 -1.192; H 1.232 -3.448 -1.481; H 2.867 -2.957 -1.933; H 1.726 -3.460 -3.177; H 0.270 -1.519 -2.689; H 1.863 -1.040 -3.251; H 3.042 0.402 -0.305; H 3.556 -1.034 -1.193; H 3.097 0.418 -2.077; C -1.078 -3.107 2.638; C -0.355 -1.769 2.545; N 0.354 -1.519 1.298; C 1.461 -2.447 1.204; H -1.555 -3.193 3.617; H -0.399 -3.954 2.531; H -1.855 -3.197 1.879; H -1.073 -0.970 2.696; H 0.364 -1.725 3.378; H 2.136 -2.163 0.405; H 2.022 -2.479 2.148; H 1.125 -3.474 1.006; C 3.334 0.363 2.352; C 1.879 0.814 2.356; N 1.325 1.127 1.045; C 1.791 2.442 0.656; H 3.997 1.106 1.906; H 3.672 0.197 3.377; H 3.452 -0.570 1.802; H 1.798 1.708 2.992; H 1.274 0.046 2.828; H 2.867 2.555 0.832; H 1.604 2.633 -0.395; H 1.295 3.230 1.241; C -3.646 -0.265 2.107; C -2.927 0.448 0.969; N -1.506 0.687 1.176; C -1.343 1.594 2.294; H -3.594 0.292 3.043; H -4.702 -0.381 1.853; H -3.233 -1.259 2.280; H -3.425 1.417 0.811; H -3.050 -0.129 0.058; H -2.092 2.398 2.258; H -0.356 2.043 2.288; H -1.473 1.093 3.262; C -2.386 2.903 -1.643; C -1.057 2.780 -0.909; N -0.290 1.586 -1.233; C 0.355 1.787 -2.512; H -2.881 3.836 -1.363; H -2.260 2.912 -2.727; H -3.049 2.077 -1.387; H -0.447 3.665 -1.142; H -1.244 2.807 0.161; H -0.359 2.122 -3.275; H 1.129 2.568 -2.454; H 0.820 0.876 -2.869; C -2.960 -2.950 -0.614; C -1.522 -2.547 -0.910; N -1.298 -1.120 -1.080; C -2.048 -0.661 -2.231; H -3.337 -2.453 0.280; H -3.010 -4.028 -0.446; H -3.635 -2.717 -1.439; H -1.207 -3.066 -1.829; H -0.877 -2.900 -0.110; H -1.732 0.334 -2.521; H -1.913 -1.342 -3.083; H -3.127 -0.621 -2.035"}}, {"species": "W(NHMe)(NEtMe)5", "name": "pentakis(ethylmethylamido)(methylamido)tungsten", "formula": "C16H44N6W", "spin": "singlet", "starts_relaxed": {"by the learned potential": 88, "by DFT, until clearly higher": 2}, "in_PBE0-D3(BJ)": {"bonds_to_the_centre": [{"ligand": "NHMe", "count": 1, "distances_Å": {"W–N": 2.003}, "bond_order": 0.89, "relaxed_force_constant_N_per_m": 304, "ligand's_intrinsic_charge_e": -0.27}, {"ligand": "NEtMe", "count": 5, "distances_Å": {"W–N": 2.019}, "bond_order": 0.88, "relaxed_force_constant_N_per_m": 281, "ligand's_intrinsic_charge_e": -0.26}], "angles_degrees": {"N–W–N": [86, 88, 90, 91, 92, 94, 174, 177, 178]}, "centre's_charge_e": {"intrinsic": 1.63, "Bader": 2.75}, "dipole_moment_D": 0.29, "highest_filled_level_eV": -5.47, "orbital_gap_eV": 4.3, "zero_point_energy_kJ_per_mol": 1604.6, "entropy_at_298_K_J_per_mol_K": 819, "strongest_harmonic_infrared_bands_[cm⁻¹,km/mol]": [[569, 163], [898, 262], [1024, 493], [2976, 781], [3051, 208]], "atoms_Å": "W 0.000 0.000 0.000; C -2.031 -2.443 -0.074; N -0.721 -1.867 0.085; H -2.026 -3.281 -0.783; H -2.436 -2.830 0.872; H -2.729 -1.694 -0.442; H -0.038 -2.590 0.260; C 0.571 -2.447 -3.027; C -0.325 -1.241 -2.797; N 0.287 -0.193 -1.989; C 1.060 0.677 -2.844; H 0.803 -2.934 -2.080; H 1.514 -2.169 -3.504; H 0.072 -3.171 -3.675; H -1.247 -1.572 -2.325; H -0.610 -0.816 -3.770; H 1.705 1.328 -2.262; H 1.695 0.098 -3.528; H 0.414 1.304 -3.476; C -3.252 2.229 0.955; C -2.942 0.781 0.601; N -1.887 0.630 -0.391; C -2.455 0.861 -1.702; H -3.541 2.813 0.079; H -4.077 2.276 1.669; H -2.383 2.705 1.406; H -3.860 0.306 0.224; H -2.665 0.247 1.506; H -3.047 1.783 -1.721; H -1.679 0.945 -2.457; H -3.136 0.049 -1.998; C 2.171 -2.688 2.038; C 2.301 -1.204 1.711; N 1.807 -0.828 0.396; C 2.780 -1.231 -0.597; H 2.623 -2.899 3.010; H 1.121 -2.984 2.092; H 2.668 -3.318 1.300; H 3.362 -0.922 1.786; H 1.767 -0.631 2.462; H 3.762 -0.789 -0.372; H 2.479 -0.916 -1.588; H 2.926 -2.319 -0.626; C 0.004 4.244 0.088; C 0.153 2.990 -0.764; N 0.801 1.853 -0.127; C 2.149 2.201 0.260; H -0.607 4.062 0.973; H 0.965 4.644 0.413; H -0.492 5.020 -0.499; H -0.831 2.678 -1.103; H 0.729 3.266 -1.662; H 2.171 2.918 1.090; H 2.691 1.312 0.570; H 2.692 2.672 -0.575; C 0.951 1.568 3.716; C -0.195 1.514 2.712; N -0.330 0.261 1.984; C -0.816 -0.759 2.890; H 0.941 2.533 4.227; H 0.877 0.793 4.480; H 1.914 1.464 3.215; H -1.136 1.712 3.248; H -0.061 2.313 1.991; H -0.086 -1.000 3.672; H -1.038 -1.673 2.349; H -1.726 -0.423 3.409"}}, {"species": "C2H4", "name": "ethylene", "formula": "C2H4", "smiles": "C=C", "spin": "singlet"}], "run_times": ["search over shapes, conformers and spins, with the learned potential OrbMol-v2, 3 runs (6 to 73 atoms): 14 to 3,292 s each on 4 vCPUs (AMD EPYC).", "PBE0-D3(BJ) relaxations and vibrations, in the DFT code, 2 runs (67 to 73 atoms): 128 to 134 s each on one H200.", "single points in four functionals, with PBE0's charges and bond orders, in the DFT code, 3 runs (67 to 73 atoms): 55 to 86 s each on one H200.", "PBE0-D3(BJ) relaxations and vibrations, in the DFT code (6 atoms): 10 s on 4 vCPUs (AMD EPYC).", "single points in four functionals, with PBE0's charges and bond orders, in the DFT code (6 atoms): 17 s on 4 vCPUs (AMD EPYC).", "PBE0 single points without and with spin–orbit coupling, in the DFT code, 3 runs (67 to 73 atoms): 61 to 153 s each on 32 vCPUs (AMD EPYC).", "PBE0 single points without and with spin–orbit coupling, in the DFT code (6 atoms): 3 s on 4 vCPUs (AMD EPYC).", "search for the saddle point, with the learned potential OrbMol-v2 (73 atoms): 11,353 s on 4 vCPUs (AMD EPYC).", "PBE0-D3(BJ) saddle search and vibrations, in the DFT code (73 atoms): 82 s on one H200."]}